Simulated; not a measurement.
{"formula": "Na4Pd3O8", "space_group": "R-3m", "property": "band gap", "method": {"name": "HSE06, without phonons or spin–orbit coupling, but for the values that name the coupling", "program": "dft", "known_error": "We have no test on such crystals, and in our tests on nine compounds of Pd, Pt or Ir without moments, none an oxide, fluoride or chloride, HSE06 missed the measured gap by 0.3 eV on average, either way."}, "notes": ["If this gap lies between the filled and the empty d levels of Pd, excitations within that shell can absorb light far below it.", "HSE06's band edges were sought on its k-mesh, at points where the ground state's bands lie at or near their edges, and where its own levels pointed to a narrower gap. So a place that symmetry doesn't fix is usually taken from those bands, and is only rough.", "Coordinates of k are in the reciprocal axes of the conventional cell."], "structure": {"cell": {"a": 6.114, "c": 17.065}, "sites": [["Na", "3a", 0, 0, 0], ["Na", "3b", 0, 0, 0.5], ["Na", "6c", 0, 0, 0.3544], ["Pd", "9d", 0.5, 0, 0.5], ["O", "6c", 0, 0, 0.2238], ["O", "18h", 0.1526, 0.8474, 0.1011]], "relaxed_in": "r²SCAN", "starting_structure": "a calculated one from the Alexandria database"}, "values": {"band_gap_eV": 2.62, "gap_type": "direct", "valence_top_at": "near k = (0, 0.41, 1.05)", "conduction_bottom_at": "near k = (0, 0.41, 1.05)", "least_direct_gap_eV": 2.62, "band_gap_with_spin_orbit_eV": 2.63}, "ground_state": {"method": "r²SCAN", "program": "dft", "energy_above_hull_meV_per_atom": 46, "band_gap_eV": 1.11, "magnetic_order": "none"}, "notes_on_the_results": {"notes": ["The valence bands are as high at the zone-boundary point k = (0, 0.5, 1), to within 0.01 eV.", "The gap with spin–orbit coupling is HSE06's, plus the 0.01 eV that the coupling adds to the gap in r²SCAN on this structure."]}, "run_times": {"this_property": ["HSE06 single point with band energies (15 atoms, 108 k-points, bands at 3 k-points): 49 s on 16 vCPUs (Intel Xeon).", "r²SCAN+SOC single point with band energies (15 atoms, 4×4×4 k-mesh, with a search for the band edges over many further k-points): 11 s on 16 vCPUs (Intel Xeon).", "Together these used 16 vCPU-minutes.", "Of these, the runs added for a study of the band edges with spin–orbit coupling (methods run: r²SCAN+SOC) used 2.9 vCPU-minutes.", "A calculation may also rest on runs that weren't added for it."]}}